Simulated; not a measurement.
{"formula": "VMoRh3", "space_group": "C2/c", "property": "electric field gradients and quadrupole couplings", "method": {"name": "r²SCAN", "program": "dft", "known_error": "In our tests on 74 crystals, 83 quadrupole couplings of various elements lay typically 10% from the measured ones, and within 25% four times in five, though small ones can be far off."}, "notes": ["The gradients are for atoms at rest. Vzz is the tensor's principal value of largest size. A coupling is the size of eQVzz/h, for the isotope's tabulated quadrupole moment Q (Stone, IAEA, INDC(NDS)-0833, 2021). A site's number counts its element's sites in the structure's order."], "caution": "Some of these results are doubtful; see the notes after them.", "structure": {"cell": {"a": 4.618, "b": 13.774, "c": 4.616, "beta": 107.95}, "sites": [["V", "4e", 0, 0.1432, 0.25], ["Mo", "4e", 0, 0.3529, 0.25], ["Rh", "4e", 0, 0.5538, 0.25], ["Rh", "4e", 0, 0.7501, 0.25], ["Rh", "4e", 0, 0.9458, 0.25]], "relaxed_in": "r²SCAN", "starting_structure": "a calculated one from the Alexandria database"}, "values": {"sites": {"V": {"Vzz_1e21_V_per_m2": -0.87, "asymmetry": 0.18, "Vzz_axis": "towards a neighbouring Mo", "isotope": "51V", "quadrupole_coupling_size_MHz": 1.1, "highest_NQR_line_MHz": 0.234}, "Mo": {"Vzz_1e21_V_per_m2": -1.21, "asymmetry": 0.2, "isotope": "95Mo", "quadrupole_coupling_size_MHz": 0.644, "highest_NQR_line_MHz": 0.192}, "Rh1": {"Vzz_1e21_V_per_m2": 5.43, "asymmetry": 0.25}, "Rh2": {"Vzz_1e21_V_per_m2": 3.23, "asymmetry": 0.81}, "Rh3": {"Vzz_1e21_V_per_m2": 5.33, "asymmetry": 0.29}}}, "ground_state": {"method": "r²SCAN", "program": "dft", "energy_above_hull_meV_per_atom": 75, "magnetic_order": "none"}, "notes_on_the_results": {"notes": ["By Löwdin's projections, V's d orbitals hold 3.79 electrons, and dxy + dx²−y² − (dxz + dyz)/2 − dz² is −0.14, with z along the axis of Vzz. These counts move charge from anions to cations, so they compare only between sites with like neighbours, and to about 0.03 electron. A positive imbalance makes Vzz more positive, but uneven p orbitals, which aren't counted, often outweigh it.", "At Mo, Rh1, Rh2 and Rh3, a coarser mesh of k-points may change the gradient by up to a quarter, or by 0.04 × 10²¹ V/m² where it is small.", "Where the asymmetry is near 1, Vzz's sign and axis say little."]}, "run_times": {"this_property": ["r²SCAN single point with electric field gradients, 2 runs (10 atoms): 50 s (1,600 k-points) and 88 s (2,700 k-points) on 16 vCPUs (Intel Xeon).", "r²SCAN single point (10 atoms, 675 k-points): 28 s on 16 vCPUs (Intel Xeon).", "Together these used 44 vCPU-minutes."]}}